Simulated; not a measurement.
{"formula": "CaHfTiIr2", "space_group": "I-4m2", "property": "relaxed structure and formation energy", "method": {"name": "r²SCAN", "program": "dft", "known_error": "On alloys and other crystals with few anions or none in our tests, it missed measured formation enthalpies by 0.05 eV per atom and volumes by 1.5% on average. Its competing phases and elements may have used any of our builds. Put on one zero, their energies agreed within 0.13 meV per atom in nine of ten, but about one magnetic run in fifty ended in another state."}, "notes": ["A learned potential took the relaxation's first steps, and DFT finished it. No distortion of lower symmetry was looked for, except any that an order of spins or orbitals brings, so the crystal may be unstable against one.", "The values with spin–orbit coupling rest on a further run, with no atom moved. All the others leave it out.", "The hull is built from a list of measured and predicted phases of these elements, in the same method. Most of those were relaxed by a learned potential and then loosely by DFT, which in a few left the potential's cell as it was.", "In our tests the cohesive energies of 22 transition metals missed by 0.4 eV per atom on average, and a compound carries its elements' errors in proportion.", "The states at the Fermi level are averaged over about 0.1 eV.", "Our list of phases has no other structure of this formula, so none was compared."], "values": {"formation_energy_eV_per_atom": -0.793, "energy_above_hull_meV_per_atom": 30, "cohesive_energy_eV_per_atom": 6.27, "band_gap_eV": 0.0, "states_at_fermi_level_per_eV_per_atom": 0.74, "unenhanced_sommerfeld_coefficient_mJ_per_K2_per_mol_of_atoms": 1.75, "density_g_per_cm3": 10.44, "volume_Å3_per_atom": 20.7, "magnetic_order": "none", "formation_energy_with_spin_orbit_eV_per_atom": -0.794, "band_gap_with_spin_orbit_eV": 0.0, "states_at_fermi_level_with_spin_orbit_per_eV_per_atom": 0.64, "dimensions_of_bonding": 3, "is_polar": false, "nearest_neighbours_Å": {"Ir–Ir": 2.59, "Hf–Ir": 2.61, "Ti–Ir": 2.61, "Ca–Ir": 3.33}, "neighbours": {"Ca": "8 Ir at 3.33 Å, 4 Hf at 3.51 Å and 4 Ti at 3.51 Å", "Hf": "4 Ir at 2.61 Å, 4 Ti at 3.06 Å and 4 Ca at 3.51 Å [distorted cuboctahedron]", "Ti": "4 Ir at 2.61 Å, 4 Hf at 3.06 Å and 4 Ca at 3.51 Å [distorted cuboctahedron]", "Ir": "1 Ir at 2.59 Å, 2 Hf at 2.61 Å, 2 Ti at 2.61 Å and 4 Ca at 3.33 Å"}, "lowest_mixture_of_other_formulas": [{"formula": "Hf2TiIr3", "space_group": "Immm", "share_of_atoms": 0.6, "formation_energy_eV_per_atom": -1.041, "structure_is_by_analogy": true}, {"formula": "CaTi2Ir2", "space_group": "I4/mmm", "share_of_atoms": 0.25, "formation_energy_eV_per_atom": -0.793, "structure_is_from": "OQMD"}, {"formula": "Ca", "share_of_atoms": 0.15}], "energy_above_that_mixture_meV_per_atom": 30}, "structure": {"cell": {"a": 4.332, "c": 11.029}, "sites": [["Ca", "2a", 0, 0, 0], ["Hf", "2c", 0, 0.5, 0.25], ["Ti", "2d", 0, 0.5, 0.75], ["Ir", "4e", 0, 0, 0.3826]], "relaxed_in": "r²SCAN", "before_relaxation": {"source": "a calculated one from the Alexandria database", "space_group": "I-4m2", "cell": {"a": 4.348, "c": 11.111}, "sites": [["Ca", "2a", 0, 0, 0], ["Hf", "2c", 0, 0.5, 0.25], ["Ti", "2d", 0, 0.5, 0.75], ["Ir", "4e", 0, 0, 0.3821]]}}, "notes_on_the_results": {"notes": ["The formation energy is relative to fcc Ca, hcp Hf, ω-Ti (lower in r²SCAN than its usual form) and fcc Ir.", "No lower state came from starting with parallel or opposed spins."]}, "run_times": {"relaxation_and_ground_state": ["The learned potential PET-MAD, first guess at the structure, which DFT may not use (5 atoms): 9 s on 4 vCPUs (AMD EPYC).", "r²SCAN single point, 14 runs: from 9 s (5 atoms, 288 k-points, light settings) to 36 s (10 atoms, 144 k-points, spin-polarised, light settings) on 4 vCPUs (AMD EPYC), summing to 4.2 min.", "r²SCAN single point (10 atoms, 144 k-points, spin-polarised, light settings): 15 s on 16 vCPUs (AMD EPYC).", "r²SCAN relaxation (5 atoms, 400 k-points, 5 steps): 20 s on 4 vCPUs (AMD EPYC).", "r²SCAN single point with band energies (5 atoms, 512 k-points, bands at 184 k-points): 34 s on 4 vCPUs (AMD EPYC).", "r²SCAN single point with density of states (5 atoms, 243 k-points, 1,944-point k-mesh for the density of states): 21 s on 4 vCPUs (AMD EPYC).", "r²SCAN+SOC single point with density of states (5 atoms, 243 k-points, 1,944-point k-mesh for the density of states): 26 s on 16 vCPUs (AMD EPYC).", "Together these used 33 vCPU-minutes."]}}